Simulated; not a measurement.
{"formula": "NiZnGa", "space_group": "Pmmm", "property": "plasma frequency and Fermi velocity", "method": {"name": "r²SCAN", "program": "The DFT code and BoltzTraP2 26.3.1", "known_error": "In our tests on 28 metals, its plasma frequencies missed the measured ones by 13% in the median and were mostly too high, most of all in the magnets Fe and FeSn, at 1.7 and 2.6 times the measured."}, "notes": ["BoltzTraP2 interpolated the bands from 684 irreducible k-points. The sums over the Fermi surface are at 300 K, without spin–orbit coupling. The plasma frequency is Drude's, unscreened. All electrons are taken to have one mean free path λ, which isn't calculated. Correlations that make electrons heavier are left out."], "structure": {"cell": {"a": 2.594, "b": 4.057, "c": 4.208}, "sites": [["Ni", "1a", 0, 0, 0], ["Zn", "1d", 0.5, 0, 0.5], ["Ga", "1f", 0.5, 0.5, 0]], "relaxed_in": "r²SCAN", "starting_structure": "a calculated one from the Alexandria database"}, "values": {"plasma_frequency_eV": 6.42, "rms_fermi_velocity_1e5_m_per_s": 8.13, "resistivity_times_mean_free_path_1e-16_ohm_m2": 10.4, "lowest_plasma_frequency_eV": 5.63, "highest_plasma_frequency_eV": 6.94, "resistivity_times_mean_free_path_along_best_axis_1e-16_ohm_m2": 9.41, "resistivity_times_mean_free_path_along_worst_axis_1e-16_ohm_m2": 12.5}, "ground_state": {"method": "r²SCAN", "program": "dft", "energy_above_hull_meV_per_atom": 50, "magnetic_order": "none"}, "notes_on_the_results": {"notes": ["The plasma frequency is 6.94 eV along b, 6.62 along c and 5.63 along a, with a root mean square of 6.42. On their own k-mesh, these sums have 0.35 states per eV and atom at the Fermi level.", "The resistivity times λ is 9.41 × 10⁻¹⁶ Ω m² along b, 9.70 along c and 12.5 along a, with a harmonic mean of 10.4.", "The remaining notes are on the crystal's structure and ground state.", "Another structure of this formula, one from Alexandria in space group P4_2/mmc, lies 8 meV per atom below the crystal."]}, "run_times": {"this_property": ["r²SCAN single point with band energies, 3 runs (3 atoms, 980 k-points): from 8 s (bands at 280 k-points) to 11 s (bands at 684 k-points) on 4 vCPUs (Intel Xeon), summing to 29 s.", "BoltzTraP2, band interpolation and Boltzmann transport, 2 runs (3 atoms, 3 bands): 6 s (280 irreducible k-points) and 6 s (684 irreducible k-points) on 4 vCPUs (AMD EPYC).", "Together these used 2.7 vCPU-minutes."]}}